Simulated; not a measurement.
{"formula": "Sc4AuSiC2", "space_group": "P-6m2", "property": "orbital make-up of the electronic states", "method": {"name": "r²SCAN, with Löwdin's projections of the states", "program": "our DFT code", "known_error": "In our tests on 61 crystals, our DFT code and VASP agreed within 0.05 eV on a centre and 1 point on a share nine times in ten, but another choice of orbitals often changes a share by 10 to 60% of itself, and typically moves a centre by 0.1 eV, or by 0.3 for an early metal's d and 0.7 for a metal's p."}, "notes": ["Our DFT code projects the states on free atoms' orbitals, made orthogonal by Löwdin's method, and our own script averages over energy, so counts and shares are approximate.", "A shell's centre is the mean energy of the middle 80% of its filled states, over all its element's atoms, and its marks are the means around their 10% and 90% points. Its count includes its share of the bonds, so a formally empty shell has one too.", "Energies are from the Fermi level, and states are counted down to −12 eV, or −17 for Sc 3d, Si 3p and C 2p. A shell may have gaps between its marks, so its centre is a mean and needn't be a level. Weight in a distant band can pull a mark far out, and the centre too.", "Densities of states are of both spins, and are converged to about 5%, except beside narrow peaks and in dips. Those at the Fermi level are averaged over about 0.1 eV, so beside a steep edge they take in its tail.", "The rest of the states lies in shells that aren't named, such as most elements' outer s, or in no orbital, as between the atoms. Most metals' empty p shells aren't projected on, so their neighbours' counts and shares take in part of that weight.", "The d shell of Sc is wide enough to take in part of the neighbours' states, so its weight in the filled states and at the Fermi level can be too high.", "These states are calculated without spin–orbit coupling, which would split Au 5d."], "caution": "The crystal's structure or ground state is in some doubt; see the notes after the results.", "values": {"filled_shells": {"Sc 3d": {"electrons_per_atom": 1.8, "centre_eV": null, "lower_mark_eV": null, "upper_mark_eV": -0.8}, "Au 5d": {"electrons_per_atom": 9.7, "centre_eV": -5.2, "lower_mark_eV": -5.8, "upper_mark_eV": -4.0}, "Si 3p": {"electrons_per_atom": 3.0, "centre_eV": -2.07, "lower_mark_eV": -4.8, "upper_mark_eV": -0.8}, "C 2p": {"electrons_per_atom": 3.5, "centre_eV": -2.23, "lower_mark_eV": -3.5, "upper_mark_eV": -1.5}}, "states_at_the_fermi_level_per_eV_per_atom": 0.51, "mean_states_per_eV_per_atom_in_ranges_from_the_fermi_level": {"−1.5 to 0 eV": 0.31, "−0.3 to 0 eV": 0.29, "0 to 0.3 eV": 0.73, "0 to 1.5 eV": 0.54}, "shares_at_the_fermi_level_percent": {"Sc 3d": 70, "Si 3p": 7, "C 2p": 3, "Au 5d": 1, "the rest": 19}, "states_at_the_fermi_level_per_eV_per_atom_of_its_element": {"Sc 3d": 0.71, "Au 5d": 0.034, "Si 3p": 0.29, "C 2p": 0.055}}, "structure": {"cell": {"a": 3.367, "c": 13.463}, "sites": [["Sc", "2g", 0, 0, 0.3426], ["Sc", "2h", "1/3", "2/3", 0.1616], ["Au", "1a", 0, 0, 0], ["Si", "1d", "1/3", "2/3", 0.5], ["C", "2i", "2/3", "1/3", 0.246]], "relaxed_in": "r²SCAN", "starting_structure": "a calculated one from the Open Quantum Materials Database"}, "ground_state": {"method": "r²SCAN", "program": "our DFT code", "energy_above_hull_meV_per_atom": 72, "magnetic_order": "none", "kind_of_order_is_decided_in_this_method": false}, "notes_on_the_results": {"notes": ["Part of Sc 3d lies far down, among the s bands, which pull its lower mark down to −7.6 eV, and can pull its centre too, which comes out at −2.55 eV, so neither is given as a value.", "Within 1.5 eV of the Fermi level the density of states, per eV and atom and averaged over about 0.1 eV, is highest (1.48) at the lower end of that range. Within 1.5 eV of the Fermi level it is lowest (0.087) at −0.90 eV.", "The remaining notes are on the crystal's structure and ground state.", "The magnetic order is undecided, since the lowest states are too close to rank with confidence."]}, "run_times": {"this_property": ["Our DFT code, r²SCAN single point with density of states (8 atoms, 432 k-points, 2,420-point k-mesh for the density of states): 51 s on 4 vCPUs (AMD EPYC)."]}}